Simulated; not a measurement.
{"formula": "HgGa2Se4", "space_group": "I-4", "property": "effective masses", "method": {"name": "r²SCAN+rVV10 without spin–orbit coupling or phonons, as the bare bands' conductivity masses, averaged over each edge's carriers at 300 K", "program": "The DFT code and BoltzTraP2 26.3.1", "known_error": "In our tests against HSE06 with spin–orbit coupling, r²SCAN's mean masses were 8% off for the electrons of 12 semiconductors and 13% off for the holes of nine, which were mostly too light."}, "notes": ["A carrier's mass is the harmonic mean over directions.", "The distance to the next band is the least at one k-point, among the states within 0.1 eV of the edge.", "Spin–orbit coupling on its heavy atoms can change the masses markedly.", "Spin–orbit coupling splits a degenerate valence top, and can make the holes' density-of-states mass lighter.", "The remaining notes are on the crystal's structure and ground state.", "The gap in r²SCAN+rVV10 is typically 20 to 30% too narrow, by our tests.", "With spin–orbit coupling a gap in r²SCAN+rVV10 is usually too narrow, so it needn't be nearer the real one than the gap without."], "structure": {"cell": {"a": 5.756, "c": 10.782}, "sites": [["Hg", "2a", 0, 0, 0], ["Ga", "2b", 0, 0, 0.5], ["Ga", "2c", 0, 0.5, 0.25], ["Se", "8g", 0.2227, 0.24, 0.64]], "relaxed_in": "r²SCAN+rVV10", "starting_structure": "a calculated one from the Materials Project"}, "values": {"electron_mass_mₑ": 0.15, "electron_masses_by_direction_mₑ": {"in the ab plane": 0.13, "along c": 0.22}, "electron_density_of_states_mass_mₑ": 0.15, "effective_density_of_conduction_states_at_300_K_per_cm3": 1.4e+18, "conduction_bottom_at": "Γ", "distance_to_the_next_conduction_band_eV": 1.53, "hole_mass_mₑ": 0.7, "hole_masses_by_direction_mₑ": {"in the ab plane": 0.69, "along c": 0.73}, "hole_density_of_states_mass_mₑ": 1.3, "effective_density_of_valence_states_at_300_K_per_cm3": 3.9e+19, "valence_top_at": "Γ", "distance_to_the_next_valence_band_eV": 0.0}, "ground_state": {"method": "r²SCAN+rVV10", "program": "dft", "energy_above_hull_meV_per_atom": 0, "magnetic_order": "none"}, "notes_on_the_results": {"notes": ["Two bands meet at the valence top."]}, "run_times": {"this_property": ["r²SCAN+rVV10 single point with band energies (7 atoms, 4×4×4 k-mesh, bands at 48 k-points): 11 s on 4 vCPUs (AMD EPYC).", "r²SCAN+rVV10 single point with band energies, 5 runs (7 atoms, 4×4×4 k-mesh): from 10 s (bands at 219 k-points) to 16 s (bands at 276 k-points) on 16 vCPUs (AMD EPYC), summing to 63 s.", "BoltzTraP2, band interpolation and Boltzmann transport (7 atoms, 4 bands, 773 irreducible k-points): 46 s on 4 vCPUs (AMD EPYC).", "Together these used 21 vCPU-minutes."]}}